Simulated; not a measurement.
{"formula": "BaSrYBiO6", "space_group": "F-43m", "property": "band gap", "method": {"name": "HSE06, without phonons or spin–orbit coupling, but for the values that name the coupling", "program": "dft", "known_error": "In our tests on 150 semiconductors to which it gave 1 to 4 eV, HSE06 missed the measured gap by 0.3 eV on average, and was up to about 1 eV too narrow in ionic ones."}, "notes": ["The change that spin–orbit coupling makes to the gap is from HSE06 made self-consistent with it."], "values": {"band_gap_eV": 3.97, "gap_type": "direct", "valence_top_at": "Γ", "conduction_bottom_at": "Γ", "least_direct_gap_eV": 3.97, "band_gap_with_spin_orbit_eV": 4.0, "least_direct_gap_with_spin_orbit_eV": 4.0}, "structure": {"cell": {"a": 8.548}, "sites": [["Ba", "4a", 0, 0, 0], ["Sr", "4b", 0.5, 0.5, 0.5], ["Y", "4c", 0.25, 0.25, 0.25], ["Bi", "4d", 0.75, 0.75, 0.75], ["O", "24g", 0.507, 0.25, 0.25]], "relaxed_in": "r²SCAN", "starting_structure": "a calculated one from the Materials Project"}, "ground_state": {"method": "r²SCAN", "program": "dft", "energy_above_hull_meV_per_atom": 52, "band_gap_eV": 2.97, "band_gap_with_spin_orbit_eV": 3.0, "magnetic_order": "none"}, "notes_on_the_results": {"notes": ["The remaining notes are on the crystal's structure and ground state.", "Another structure of this formula, one from the Materials Project in space group P222, lies 34 meV per atom below the crystal."]}, "run_times": {"this_property": ["HSE06 single point (10 atoms, 4×4×4 k-mesh): 16 s on 16 vCPUs (AMD EPYC).", "HSE06 single point with band energies (10 atoms, 3×3×3 k-mesh, bands at 1 k-point): 13 s on 16 vCPUs (AMD EPYC).", "HSE06+SOC single point with band energies (10 atoms, 3×3×3 k-mesh, bands at 1 k-point): 57 s on 16 vCPUs (AMD EPYC).", "Together these used 23 vCPU-minutes."]}}